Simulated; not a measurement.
{"formula": "SrLaMg2", "space_group": "P4/mmm", "property": "magnetic moments under pressure", "method": {"name": "r²SCAN, from cells of slightly less and more volume with the shape and atoms relaxed, at 0 K", "program": "dft", "known_error": "In our tests of r²SCAN on three strongly magnetic metals, the net moment's fall with pressure was within 12% of the measured one in two of them, but three times too small in YFe₂, and in 29 crystals whose d ln m/d ln V was 1 or more, another meta-GGA found no magnetic order in half, and typically differed by a factor of two in the rest."}, "caution": "The crystal's structure or ground state is in some doubt; see the notes after the results.", "structure": {"cell": {"a": 5.794, "c": 4.056}, "sites": [["Sr", "1a", 0, 0, 0], ["La", "1c", 0.5, 0.5, 0], ["Mg", "2e", 0, 0.5, 0.5]], "relaxed_in": "r²SCAN", "starting_structure": "a calculated one from the Alexandria database"}, "values": {"log_moment_slope_with_log_volume": 9.21, "hydrostatic_bulk_modulus_GPa": 26.4}, "ground_state": {"method": "r²SCAN", "program": "dft", "energy_above_hull_meV_per_atom": 43, "magnetic_order": "antiferromagnetic", "kind_of_order_is_decided_in_this_method": false}, "notes_on_the_results": {"notes": ["With 2% less and more volume (steps of 0.02 in ln V), and the shape and atoms relaxed, in the same magnetic order, the pressure changes by +0.54 and −0.51 GPa, which is a bulk modulus of 26.4 GPa. Each 1% of volume changes a by 0.30% and c by 0.39%.", "The integral of the spin density's size, which is 0.24 μB per atom, changes by −20.30% when squeezed and by +16.54% when stretched, so d ln m/d ln V is 9.21.", "The remaining notes are on the crystal's structure and ground state.", "Another structure of this formula, one from Alexandria in space group P4/mmm too but with its atoms arranged differently, lies 7 meV per atom below the crystal.", "The magnetic order is undecided, since the lowest states are too close to rank with confidence. Only some starts reach its moments, and DFT often gives such a metal moments that the real one lacks, so this one's may not be real."]}, "run_times": {"this_property": ["r²SCAN relaxation in a fixed cell, 5 runs (8 atoms, 7×7×7 k-mesh, spin-polarised, 1 step): 10 to 20 s each on 16 vCPUs (Intel Xeon), summing to 74 s."]}}